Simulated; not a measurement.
{"formula": "Mn6CoRu5", "space_group": "Immm", "property": "electric field gradients and quadrupole couplings", "method": {"name": "r²SCAN", "program": "dft", "known_error": "In our tests on 74 crystals, none a known magnet or with a U, 83 quadrupole couplings lay typically 10% from the measured ones, but small ones can be far off, and in four salts with nearly degenerate d orbitals Fe's Mössbauer splittings were mostly 1.6 to 3 times too large."}, "notes": ["The gradients are for atoms at rest. Vzz is the tensor's principal value of largest size. A coupling is the size of eQVzz/h, for the isotope's tabulated quadrupole moment Q (Stone, IAEA, INDC(NDS)-0833, 2021). A site's number counts its element's sites in the structure's order.", "The gradients are those of the magnetic state, whose order, uneven filling of the orbitals or slight distortion can give a site a gradient or an asymmetry that the structure's symmetry forbids. Where it makes a site's atoms differ, the largest is given. An NQR line leaves out the hyperfine field of that order, which would split it.", "The remaining notes are on the crystal's structure and ground state.", "r²SCAN puts the magnetic metals Cr, Fe and Co too low in energy beside many of their compounds, so one that has been made can seem unstable, most of all where that element is among its competing phases.", "r²SCAN can give a metal moments that are too large, or that the real one lacks, and can choose the wrong order.", "r²SCAN's large moments on Mn made several metals' volumes over 5% too large in our tests."], "caution": "Some of these results are doubtful; see the notes after them.", "structure": {"cell": {"a": 4.204, "b": 5.961, "c": 12.602}, "sites": [["Mn", "4g", 0, 0.2398, 0], ["Mn", "8l", 0, 0.2554, 0.3375], ["Co", "2b", 0, 0.5, 0.5], ["Ru", "2c", 0.5, 0.5, 0], ["Ru", "4i", 0, 0, 0.1711], ["Ru", "4j", 0.5, 0, 0.3329]], "relaxed_in": "r²SCAN", "starting_structure": "a calculated one from the Alexandria database"}, "values": {"sites": {"Mn1": {"Vzz_1e21_V_per_m2": -0.19, "asymmetry": 0.33, "isotope": "55Mn", "quadrupole_coupling_size_MHz": 1.53, "highest_NQR_line_MHz": 0.449}, "Mn2": {"Vzz_1e21_V_per_m2": -0.16, "asymmetry": 0.5, "isotope": "55Mn", "quadrupole_coupling_size_MHz": 1.24, "highest_NQR_line_MHz": 0.356}, "Co": {"Vzz_1e21_V_per_m2": 0.69, "asymmetry": 0.81, "Vzz_axis": "along c", "isotope": "59Co", "quadrupole_coupling_size_MHz": 6.96, "highest_NQR_line_MHz": 1.39}, "Ru1": {"Vzz_1e21_V_per_m2": -1.5, "asymmetry": 0.46, "isotope": "101Ru", "quadrupole_coupling_size_MHz": 16.7, "highest_NQR_line_MHz": 4.81}, "Ru2": {"Vzz_1e21_V_per_m2": 1.36, "asymmetry": 0.3, "isotope": "101Ru", "quadrupole_coupling_size_MHz": 15.1, "highest_NQR_line_MHz": 4.45}, "Ru3": {"Vzz_1e21_V_per_m2": 0.69, "asymmetry": 0.04, "isotope": "101Ru", "quadrupole_coupling_size_MHz": 7.67, "highest_NQR_line_MHz": 2.3}}}, "ground_state": {"method": "r²SCAN", "program": "dft", "energy_above_hull_meV_per_atom": 33, "magnetic_order": "ferromagnetic"}, "notes_on_the_results": {"notes": ["By Löwdin's projections, Co's d orbitals hold 7.86 electrons, and dxy + dx²−y² − (dxz + dyz)/2 − dz² is +0.02, with z along the axis of Vzz. These counts move charge from anions to cations, so they compare only between sites with like neighbours, and to about 0.03 electron. A positive imbalance makes Vzz more positive, but uneven p orbitals, which aren't counted, often outweigh it.", "At Mn1, Mn2, Ru1, Ru2 and Ru3, a coarser mesh of k-points may change the gradient by up to a quarter, or by 0.04 × 10²¹ V/m² where it is small.", "Where the asymmetry is near 1, Vzz's sign and axis say little."]}, "run_times": {"this_property": ["r²SCAN single point with electric field gradients, 2 runs (12 atoms, spin-polarised): 54 s (540 k-points) and 65 s (1,125 k-points) on 16 vCPUs (Intel Xeon).", "r²SCAN single point (12 atoms, 540 k-points, spin-polarised): 80 s on 16 vCPUs (Intel Xeon).", "Together these used 53 vCPU-minutes."]}}